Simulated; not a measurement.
{"formula": "Ac2Be2SiO7", "space_group": "P-42_1m", "property": "electric field gradients and quadrupole couplings", "method": {"name": "r²SCAN", "program": "dft", "known_error": "In our tests on 74 crystals, 83 quadrupole couplings of various elements lay typically 10% from the measured ones, and within 25% four times in five, though small ones can be far off."}, "notes": ["The gradients are for atoms at rest. Vzz is the tensor's principal value of largest size. A coupling is the size of eQVzz/h, for the isotope's tabulated quadrupole moment Q (Stone, IAEA, INDC(NDS)-0833, 2021). A site's number counts its element's sites in the structure's order.", "We haven't compared a gradient at Ac with measurement, so the known error doesn't cover it.", "The values leave out spin–orbit coupling.", "The remaining notes are on the crystal's structure and ground state.", "The gap in r²SCAN is typically 20 to 30% too narrow, by our tests."], "caution": "Some of these results are doubtful; see the notes after them.", "structure": {"cell": {"a": 7.737, "c": 5.056}, "sites": [["Be", "4e", 0.1312, 0.6312, 0.0283], ["Ac", "4e", 0.3364, 0.8364, 0.4942], ["Si", "2a", 0, 0, 0], ["O", "2c", 0, 0.5, 0.1564], ["O", "4e", 0.1396, 0.6396, 0.7191], ["O", "8f", 0.0715, 0.8354, 0.1771]], "relaxed_in": "r²SCAN", "starting_structure": "a guess, made by putting other elements into another crystal's structure, and relaxing or resizing it with learned potentials"}, "values": {"sites": {"Be": {"Vzz_1e21_V_per_m2": -0.58, "asymmetry": 0.48, "isotope": "9Be", "quadrupole_coupling_size_MHz": 0.738, "highest_NQR_line_MHz": 0.383}, "Ac": {"Vzz_1e21_V_per_m2": -37.1, "asymmetry": 0.41}, "Si": {"Vzz_1e21_V_per_m2": 1.84, "asymmetry": 0.0}, "O1": {"Vzz_1e21_V_per_m2": 2.13, "asymmetry": 0.56, "Vzz_axis": "at right angles to c", "isotope": "17O", "quadrupole_coupling_size_MHz": 1.32, "highest_NQR_line_MHz": 0.376}, "O2": {"Vzz_1e21_V_per_m2": -2.28, "asymmetry": 0.93, "Vzz_axis": "at 74° to its shortest bond (to Be)", "isotope": "17O", "quadrupole_coupling_size_MHz": 1.41, "highest_NQR_line_MHz": 0.377}, "O3": {"Vzz_1e21_V_per_m2": 5.72, "asymmetry": 0.49, "Vzz_axis": "at 18° to its shortest bond (to Si)", "isotope": "17O", "quadrupole_coupling_size_MHz": 3.54, "highest_NQR_line_MHz": 1.02}}}, "ground_state": {"method": "r²SCAN", "program": "dft", "energy_above_hull_meV_per_atom": 28, "magnetic_order": "none"}, "notes_on_the_results": {"notes": ["By Löwdin's projections, O1's p orbital along the axis of Vzz holds 1.64 electrons, and the two across it 1.67 each on average; O2's p orbital along the axis of Vzz holds 1.67 electrons, and the two across it 1.64 each on average; O3's p orbital along the axis of Vzz holds 1.59 electrons, and the two across it 1.73 each on average. These counts move charge from anions to cations, so they compare only between sites with like neighbours, and to about 0.03 electron. In our tests an imbalance of under 0.2 electron followed the gradient poorly.", "Where the asymmetry is near 1, Vzz's sign and axis say little."]}, "run_times": {"this_property": ["r²SCAN single point with electric field gradients (24 atoms, 128 k-points): 67 s on 4 vCPUs (Intel Xeon).", "r²SCAN single point (24 atoms, 128 k-points): 90 s on 4 vCPUs (Intel Xeon).", "Together these used 10 vCPU-minutes."]}}